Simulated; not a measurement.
{"formula": "Pd6ZnAl5", "space_group": "Immm", "property": "relaxed structure and formation energy", "method": {"name": "r²SCAN", "program": "dft", "known_error": "On alloys and other crystals with few anions or none in our tests, it missed measured formation enthalpies by 0.05 eV per atom and volumes by 1.5% on average. Its competing phases and elements may have used any of our builds. Put on one zero, their energies agreed within 0.13 meV per atom in nine of ten, but about one magnetic run in fifty ended in another state."}, "notes": ["A learned potential took the relaxation's first steps, and DFT finished it. No distortion of lower symmetry was looked for, except any that an order of spins or orbitals brings, so the crystal may be unstable against one.", "The hull is built from a list of measured and predicted phases of these elements, in the same method. Most of those were relaxed by a learned potential and then loosely by DFT, which in a few left the potential's cell as it was.", "In our tests the cohesive energies of 22 transition metals missed by 0.4 eV per atom on average, and a compound carries its elements' errors in proportion.", "The states at the Fermi level are averaged over about 0.1 eV.", "A label such as Pd1 counts that element's sites, in the structure's order.", "The formation energy is relative to fcc Pd (ferromagnetic in r²SCAN, unlike the real metal; the moments lower that metal by about 10 meV per Pd atom), hcp Zn and fcc Al.", "Our list of phases has no other structure of this formula, so none was compared."], "structure": {"cell": {"a": 4.306, "b": 6.103, "c": 12.924}, "sites": [["Pd", "4g", 0, 0.2546, 0], ["Pd", "8l", 0, 0.2476, 0.3312], ["Zn", "2b", 0, 0.5, 0.5], ["Al", "2c", 0.5, 0.5, 0], ["Al", "4i", 0, 0, 0.1652], ["Al", "4j", 0.5, 0, 0.3334]], "relaxed_in": "r²SCAN", "before_relaxation": {"source": "a calculated one from the Alexandria database", "space_group": "Immm", "cell": {"a": 4.36, "b": 6.103, "c": 13.096}, "sites": [["Pd", "4g", 0, 0.2558, 0], ["Pd", "8l", 0, 0.2471, 0.3304], ["Zn", "2b", 0, 0.5, 0.5], ["Al", "2c", 0.5, 0.5, 0], ["Al", "4i", 0, 0, 0.1641], ["Al", "4j", 0.5, 0, 0.3334]]}}, "values": {"formation_energy_eV_per_atom": -0.846, "energy_above_hull_meV_per_atom": 25, "cohesive_energy_eV_per_atom": 4.52, "band_gap_eV": 0.0, "states_at_fermi_level_per_eV_per_atom": 0.3, "unenhanced_sommerfeld_coefficient_mJ_per_K2_per_mol_of_atoms": 0.71, "density_g_per_cm3": 8.2, "volume_Å3_per_atom": 14.15, "magnetic_order": "none", "dimensions_of_bonding": 3, "is_polar": false, "nearest_neighbours_Å": {"Pd–Al": 2.62, "Pd–Zn": 2.66}, "neighbours": {"Pd1": "6 Al (4 at 2.62 and 2 at 2.64 Å), 2 Zn at 2.66 Å and 6 Pd (1 at 3.00, 4 at 3.06 and 1 at 3.11 Å)", "Pd2": "7 Al (1 at 2.62, 3 at 2.63 and 3 at 2.65 Å), 1 Zn at 2.67 Å and 6 Pd at 3.01 to 3.08 Å", "Zn": "8 Pd (4 at 2.66 and 4 at 2.67 Å) and 6 Al (4 at 3.03 and 2 at 3.05 Å)", "Al1": "8 Pd (4 at 2.62 and 4 at 2.65 Å), 4 Al at 3.04 Å and 2 Zn at 3.05 Å", "Al2": "8 Pd (2 at 2.62, 2 at 2.64 and 4 at 2.65 Å), 2 Zn at 3.03 Å and 4 Al (2 at 3.05 and 2 at 3.06 Å)", "Al3": "8 Pd (2 at 2.62 and 6 at 2.63 Å) and 6 Al (2 at 3.04, 2 at 3.05 and 2 at 3.06 Å)"}, "lowest_mixture_of_other_formulas": [{"formula": "PdAl", "space_group": "P2_13", "share_of_atoms": 0.833, "formation_energy_eV_per_atom": -0.926, "structure_is_from": "the Materials Project"}, {"formula": "PdZn", "space_group": "P4/mmm", "share_of_atoms": 0.167, "formation_energy_eV_per_atom": -0.596, "structure_is_from": "the Materials Project"}], "energy_above_that_mixture_meV_per_atom": 25}, "notes_on_the_results": {"notes": ["The relaxed crystal is itself among the listed phases, one from Alexandria.", "No lower state came from starting with parallel spins."]}, "run_times": {"relaxation_and_ground_state": ["The learned potential PET-MAD, first guess at the structure, which DFT may not use (12 atoms): 15 s on 4 vCPUs (AMD EPYC).", "r²SCAN single point, 4 runs (12 atoms): from 12 s to 21 s (both of those: 192 k-points, spin-polarised, light settings) on 4 vCPUs (AMD EPYC), summing to 59 s.", "r²SCAN single point (12 atoms, 540 k-points): 9 s on 16 vCPUs (AMD EPYC).", "r²SCAN relaxation, 2 runs (12 atoms): 10 s (240 k-points, 6 steps) and 16 s (540 k-points, 5 steps) on 16 vCPUs (AMD EPYC).", "r²SCAN single point with band energies (12 atoms, 243 k-points, bands at 220 k-points): 16 s on 16 vCPUs (Intel Xeon).", "Together these used 19 vCPU-minutes."]}}